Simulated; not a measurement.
{"formula": "C5H6O4", "space_group": "P-1", "property": "lattice thermal conductivity", "of": {"temperature_K": 300}, "method": {"name": "the phonons' Boltzmann equation with three-phonon, four-phonon and isotope scattering, and wave-like tunnelling between branches, on forces from r²SCAN+rVV10", "program": "The DFT code, phono3py 4.13 and FourPhonon 1.3, with our own scripts for the force constants", "known_error": "In our tests near 300 K, some in PBEsol, crystals that were too anharmonic for this method or had imaginary modes came out at 0.3 to 4 times the measured value."}, "notes": ["An element's sites are numbered in the order in which the structure lists them.", "Wavevectors q are in the reciprocal axes of the conventional cell.", "The remaining notes are on the crystal's structure and ground state.", "In a crystal of molecules, the gap in r²SCAN+rVV10 was typically 35 to 45% narrower than by G₀W₀ in our tests."], "caution": "Some of these results are doubtful; see the notes after them.", "values": {"conductivity_W_per_m_K": null}, "structure": {"cell": {"a": 5.488, "b": 6.882, "c": 7.816, "alpha": 91.86, "beta": 68.05, "gamma": 80.61}, "sites": [["C", "2i", 0.0894, 0.4383, 0.1813], ["C", "2i", 0.1046, 0.7964, 0.1324], ["C", "2i", 0.166, 0.6241, 0.2316], ["C", "2i", 0.2716, 0.6319, 0.3602], ["C", "2i", 0.3552, 0.8011, 0.425], ["H", "2i", 0.125, 0.5366, 0.7903], ["H", "2i", 0.1359, 0.3202, 0.2598], ["H", "2i", 0.1981, 0.3891, 0.0338], ["H", "2i", 0.2423, 0.9364, 0.9237], ["H", "2i", 0.3086, 0.4986, 0.4238], ["H", "2i", 0.3894, 0.0702, 0.4104], ["O", "2i", 0.1254, 0.1124, 0.8204], ["O", "2i", 0.3073, 0.8271, -0.0124], ["O", "2i", 0.301, 0.9716, 0.3649], ["O", "2i", 0.4721, 0.7765, 0.5332]], "relaxed_in": "r²SCAN+rVV10", "starting_structure": "a measured one from the Crystallography Open Database"}, "ground_state": {"method": "r²SCAN+rVV10", "program": "dft", "energy_above_hull_meV_per_atom": 173, "magnetic_order": "none"}, "notes_on_the_results": {"notes": ["The conductivity isn't settled, since the calculation gives its phonons a mean width of 28.4% of their frequencies, counting none as over 100%, which is too wide for the method, whose limit is 8%. That width may be the method's error, since the crystal has stiff bonds, with phonons up to 3179 cm⁻¹, and where such bonds swing, as in a molecular ion, this method can overstate four-phonon scattering. Without four-phonon scattering, whose calculated rates are unsure once they are so high, the mean width would be 5.0%. The fitted force constants give no imaginary phonon.", "Much of the heat would pass by tunnelling between modes, which this method overestimates in a crystal of weakly bound layers, chains or molecules. The solution itself came to 2.03 W/(m K), as a mean over directions. That and the figures below may be far off, and count as no values. In our tests, crystals that were too anharmonic mostly came out at 0.4 to 0.9 times their measured conductivities, but CuI at 4 times. The force constants were fitted to the forces in 142 randomly displaced supercells, with Born charges found by perturbation theory with r²SCAN.", "By direction, the solution came to 2.19 W/(m K) along a, 1.78 along b and 2.29 along c, and its principal values are 1.67, 1.83 and 2.58. The lowest lies 20° from b. The lowest isn't settled, since much of it is tunnelling between modes, which this method overestimates across weakly bound layers or chains. The middle principal value, 1.83, may be too high, since 93% of it is tunnelling between modes, which this method overestimates across weakly bound chains or molecules.", "The heat capacity is 1.84 MJ/(m³ K). In displacements as large as classical thermal motion's, the cubic forces are 13% of the harmonic ones. The strongest bonds set that figure, which says little of a loosely held atom. Over all the modes, most of which carry little heat, the phonons' widths are on average 28.4% of their frequencies, and would be 5.0% without four-phonon scattering. Four-phonon collisions make 44% of the scattering of those that carry the heat.", "Half of the heat is carried by phonons below 45 cm⁻¹, and nine tenths below 308, in a spectrum that reaches 3179 and whose widest gap runs from 1741 to 2671. Half is carried by free paths of over 1.3 nm, in modes that hold 1.6% of the heat capacity. Half is carried by phonons that are faster than 2.4 km/s, and half by those that live longer than 0.68 ps. These medians follow whichever modes still carry the heat, so more scattering can raise them.", "By frequency, in steps of 50 cm⁻¹ from zero, the shares of the heat are 51, 17, 8, 7, 2, 3, 5 and 3%, with 3% above 400. By branch, counted from the lowest at each wavevector, the first 6 carry 37, 14, 3, 9, 4 and 1%, and the other 84 together 33%.", "These are the 8 modes with the largest shares of the heat on this mesh of 175 wavevectors, each with its number of equivalent wavevectors, its frequency, speed and lifetime, and their joint share: branch 1 at q = (0, 1/5, 0), ×2, 13 cm⁻¹, 2.4 km/s, 5.9 ps, 4.6%; branch 1 at q = (1/7, −1/5, 1/7), ×2, 20 cm⁻¹, 3.2 km/s, 3.7 ps, 3.9%; branch 1 at q = (−1/7, 1/5, 2/35), ×2, 19 cm⁻¹, 4.5 km/s, 1.7 ps, 3.5%; branch 1 at q = (2/7, −1/5, 3/35), ×2, 27 cm⁻¹, 4.2 km/s, 2.0 ps, 2.9%; branch 1 at q = (0, 0, 1/5), ×2, 23 cm⁻¹, 2.6 km/s, 3.5 ps, 2.8%; branch 2 at q = (0, 1/5, 1/5), ×2, 36 cm⁻¹, 3.5 km/s, 2.1 ps, 2.6%; branch 1 at q = (1/7, 0, −2/35), ×2, 13 cm⁻¹, 4.7 km/s, 0.82 ps, 2.2%; branch 1 at q = (1/7, 0, 1/7), ×2, 16 cm⁻¹, 2.5 km/s, 2.9 ps, 2.1%. The modes nearest Γ also stand for the longer waves that the mesh misses, so their shares, and those of the lowest frequencies, depend on the mesh. The four-phonon rates are sampled at random, so the lifetime and share of a mode that is scattered mostly that way can be far off.", "It would be 31% higher without four-phonon scattering, the same with one isotope of each element, and the same by relaxation times, which treat every collision as resisting the flow. Tunnelling between modes gives 87% of it, or 1.8 W/(m K), which is left out of the shares of the heat above. In grains of 100 nm, whose walls scatter every phonon, it is 2.02 W/(m K), or 100% as much. That includes 1.8 W/(m K) of tunnelling, which was calculated again with the walls' scattering added to the modes' widths. Of the heat in those grains, tunnelling aside, half is carried below 52 cm⁻¹ and nine tenths below 308, and the lowest three branches carry 52%. Tunnelling isn't calculated again for the mean values without four-phonon scattering and with one isotope of each element, but is held at 1.8 W/(m K).", "By the fitted force constants, the lowest optical mode at Γ is 58 cm⁻¹, with 95% of its kinetic energy on O (50% on O2 and 40% on O1); and the lowest mode of the waves that double the cell, at q = (1/2, 1/2, 0), is 29 cm⁻¹, with 49% of its kinetic energy on C (11% on C1 and 10% on C3) and 46% on O (16% on O3 and 14% on O4). Under 40 cm⁻¹ the fit can be off by tens of cm⁻¹, and can hide a weak instability. A mode can be low because its atoms are heavy, so these shares needn't show which atom is held most loosely.", "At 300 K its phonons are strongly damped. Heat then also shifts their frequencies, which is left out, and can change the value by a third or more. The widths and the four-phonon share may be too high, and the conductivity too low, since the crystal has stiff bonds, with phonons up to 3179 cm⁻¹, and where such bonds swing, as in a molecular ion, this method can overstate four-phonon scattering. Hydrogen's zero-point motion is large, and its effect on the force constants is left out. In our test, r²SCAN gave LiH 1.5 times its measured conductivity, and NaH 3 times a pressed pellet's.", "In its harmonic spectrum, by frozen waves, a mode at Γ or on the zone's boundary is too soft, beside the calculation's noise, to be sure of its frequency or that it's real.", "The remaining notes are on the crystal's structure and ground state.", "Its volume ends 10% smaller than in the measured structure from which it began. The calculation leaves out thermal and zero-point expansion.", "Learned potentials relaxed some other structures of this formula and put them higher, and DFT didn't calculate them, so one may still be lower."]}, "run_times": {"this_property": ["Drawing of randomly displaced supercells: 8 s on 4 vCPUs (AMD EPYC).", "r²SCAN+rVV10 single point, 146 runs: from 4 s (90 atoms, 4 k-points) to 29 s (150 atoms, 6 k-points) on 16 vCPUs (Intel Xeon), summing to 29 min.", "r²SCAN DFPT permittivity and Born charges with their ground state (30 atoms, 45 k-points, further k-points of its own for the field's response): 19 s on 16 vCPUs (Intel Xeon).", "phono3py and FourPhonon, phonon Boltzmann transport with three-phonon scattering and randomly sampled four-phonon processes, after a fit of force constants to given forces (30 atoms, 175 three-phonon q-points): 27 min on 32 vCPUs (AMD EPYC).", "Together these used 22 vCPU-hours."]}}